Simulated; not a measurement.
{"property": "adsorption energy", "adsorbate": "Y(EtCp)3", "adsorbate_name": "tris(ethylcyclopentadienyl)yttrium", "adsorbate_formula": "C21H27Y", "surface": "α-cristobalite SiO₂(101) with 4.9 single silanols per nm²", "series": ["Adsorption of compounds of Y on α-cristobalite SiO₂(101) with 4.9 single silanols per nm², changing the ligands", "Adsorption of Y(EtCp)3 on the metals, nitrides and oxides that meet in selective deposition, changing the surface"], "definition": "The energy of the slab with one adsorbate, less those of the relaxed clean slab and the free adsorbate, so that a negative one means binding. It has no zero-point, thermal or spin–orbit term.", "method": "Plane-wave PAW DFT, with a dipole correction and Gaussian smearing of 0.01 eV, extrapolated to none. r²SCAN+rVV10 relaxed the slabs at a cutoff of 570 eV with the Γ point. rev-vdW-DF2, RPBE-D3, HSE06-D3 and ωB97M-V are self-consistent single points on those structures, at 510 eV (570 for ωB97M-V). D3 is the dftd3 library's, with zero damping for RPBE and Becke–Johnson damping for HSE06. The free adsorbate is in a box, at Γ, relaxed from a conformer that the learned potential OrbMol chose. The DFT code's cutoffs are the middle of a smooth edge, and its single points have its search for lower electronic states. The slab's runs have no spin, and that with the adsorbate was tested for a magnetic state.", "slab": "The slab was cut from the bulk crystal, with two sheets of tetrahedra. Its lowest layers are held at the bulk's places, and their cut bonds are capped with H. Its top was annealed with the learned potential PET-MAD-S 1.6, and r²SCAN+rVV10 then chose among several forms. Its cell has 64 O, 32 Si and 16 H, and one adsorbate on one side, which is 0.61 per nm².", "search": "The learned potential PET-MAD with D3 and another learned potential proposed poses from 240 starts and 48 further moves. DFT took a few steps in 14 trials, and went on to relax 3. The search was for the whole molecule, and didn't look for its reactions, whose products may lie much lower. A further search with PET-MAD, from 80 more starts, let the molecule's ligands slip on its metal, and DFT's trials include its best whole poses. Starts were put in contact, so a barrier may lie between the gas and a structure here.", "known_errors": "Against 14 measured energies of small molecules on hydroxylated silica, r²SCAN+rVV10 failed our check. It missed them by 0.51 eV on average (95% of their mean), mostly binding too strongly, and changes between like cases by 0.30 eV (326%). The other methods' errors in the energies were 83% in rev-vdW-DF2, 78% in RPBE-D3, 101% in HSE06-D3 and 93% in ωB97M-V. All but one of those cases set a powder against the best site of a small patch of glass, which has deep hollows and strained Si. They leave out additions across a Si–O bond, by a rule made after the first results. On quartz, the one crystal, r²SCAN+rVV10's error was 5%. None of those adsorbates had Y. In 76 adsorptions of molecules on silicon and, less often, its oxide and nitride, mostly weak ones, the mean differences from our values corrected to CCSD(T) were 8% (0.05 eV) for r²SCAN+rVV10, 10% for rev-vdW-DF2, 12% for ωB97M-V, 15% for RPBE-D3 and 17% for HSE06-D3. In 70 random cases, two searches that were at least as thorough as this one differed by over 0.05 eV in five (by up to 1.2 eV, or about 50%), and in a sixth only one of them found a minimum with the molecule whole. So a lower structure is missed in a few per cent or more. In 25 cases, 1.3 to 2 times the area moved the energy by 0.02 eV on average (1%), and 0.19 at most. In 27 cases on nine crystalline faces, a slab half as thick again moved it by 0.01 eV on average (1%) and 0.08 at most, but on rutile TiO₂(110) the thickness moved it by up to 0.3 eV (12%).", "adsorption_energy_eV": {"r²SCAN+rVV10": -1.36, "rev-vdW-DF2": -1.15, "RPBE-D3": -1.03, "HSE06-D3": -1.39, "ωB97M-V": -1.42}, "agreement": "The 5 functionals agree on the sign. They span 0.39 eV, or 29% of r²SCAN+rVV10's value.", "log10_of_the_desorption_rate_per_s": {"about": "Only an estimate, which takes the binding energy for the barrier. Its prefactor of 1e16 per second is assumed, and could be off by two or three powers of ten. Each 0.1 eV of error in the energy is about another, and r²SCAN+rVV10 mostly binds too strongly, so the true rate is probably higher, and may lie outside the range. A reaction may come first.", "150 °C": {"r²SCAN+rVV10": 0, "range_over_the_functionals": [-1, 4]}, "300 °C": {"r²SCAN+rVV10": 4, "range_over_the_functionals": [4, 7]}}, "in_r²SCAN+rVV10": {"geometry": {"about": "A bond here is a distance within 0.4 Å of the sum of two covalent radii, or 0.3 Å with H.", "binding": "Its Y is bonded to 1 O of the surface.", "bonds_to_the_surface": {"adsorbate Y (which had bonds to 15 C) to surface O (which had bonds to 1 H and 1 Si)": {"ang": [2.5], "bond_index_ICOBI": [0.26]}}, "height_of_its_lowest_C_over_the_outermost_O_ang": 0.85, "its_most_changed_bonds_free_and_adsorbed_ang": {"Y–C": [[2.706, 2.879], [2.657, 2.77], [2.704, 2.804], [2.65, 2.741]], "C–C": [[1.41, 1.425], [1.421, 1.409], [1.412, 1.424], [1.414, 1.404]]}, "largest_move_in_the_slab_but_for_H_ang": {"O": 0.57}, "shortest_distance_to_its_periodic_images_ang": 4.09}, "parts_of_the_energy_eV": {"straining_the_slab": 0.34, "straining_the_adsorbate": 0.37, "between_its_periodic_images_without_the_slab": -0.02, "joining_the_two_in_those_shapes": -2.05}, "rVV10's_term_within_the_whole_eV": -0.68, "bader_charges_e": {"net_on_the_adsorbate's_atoms": 0.05, "at_its_closest_bonds_before_and_after": {"adsorbate Y (which had bonds to 15 C)": [1.95, 1.99], "surface O (which had bonds to 1 H and 1 Si)": [-1.45, -1.47]}}, "dipole_of_the_free_adsorbate_debye": 0.26, "shift_of_the_vacuum_level_on_adsorption_eV": -0.14, "other_relaxed_structures": [{"binding": "Its Y is bonded to 1 O of the surface.", "closest_bonds": ["adsorbate Y (which had bonds to 15 C) to surface O (which had bonds to 1 H and 1 Si), 2.54 Å"], "energy_from_the_same_zero_eV": -1.26}, {"binding": "No atom of it is within bonding distance of the surface, and it has no ordinary hydrogen bond.", "energy_from_the_same_zero_eV": -1.09}], "structure": {"about": "In Å, from the slab's nearest atom, with z along the outward normal.", "cell_ang": [[12.857, 0.0, 0.0], [-2.052, 12.692, 0.0], [0.0, 0.0, 32.0]], "adsorbate": ["Y 3.87 -2.43 1.67", "C 2.14 -0.64 2.90", "C 1.22 -1.44 2.19", "C 0.03 -2.16 2.75", "C -1.26 -1.36 2.58", "C 1.50 -1.28 0.82", "C 2.55 -0.33 0.67", "C 2.94 0.07 1.96", "H 2.16 -0.51 3.97", "H 0.19 -2.35 3.81", "H -0.09 -3.14 2.26", "H -2.11 -1.88 3.03", "H -1.17 -0.38 3.05", "H -1.49 -1.19 1.52", "H 1.02 -1.84 0.02", "H 2.97 0.03 -0.26", "H 3.68 0.81 2.20", "C 4.69 -4.71 2.94", "C 3.73 -4.11 3.79", "C 3.96 -3.61 5.19", "C 3.77 -4.72 6.23", "C 2.48 -4.20 3.14", "C 2.67 -4.79 1.88", "C 4.05 -5.10 1.75", "H 5.74 -4.81 3.16", "H 4.97 -3.20 5.28", "H 3.27 -2.79 5.41", "H 3.94 -4.34 7.24", "H 2.75 -5.12 6.18", "H 4.46 -5.54 6.05", "H 1.54 -3.88 3.56", "H 1.89 -4.97 1.15", "H 4.55 -5.55 0.90", "C 6.47 -2.12 2.49", "C 6.12 -0.80 2.11", "C 6.16 0.41 2.99", "C 5.61 0.19 4.40", "C 5.91 -0.81 0.71", "C 6.16 -2.13 0.23", "C 6.53 -2.93 1.33", "H 6.73 -2.43 3.49", "H 7.21 0.73 3.07", "H 5.64 1.24 2.50", "H 6.17 -0.58 4.92", "H 4.57 -0.12 4.36", "H 5.67 1.11 4.99", "H 5.57 0.03 0.12", "H 6.09 -2.48 -0.78", "H 6.80 -3.97 1.28"], "nearest_atoms_of_the_slab": ["H 0.00 0.00 0.00", "H 7.88 -0.46 -0.34", "H 2.98 -6.75 -0.28", "H 3.16 -4.10 -0.68", "H -1.12 -2.60 -0.78", "O 4.41 -1.31 -2.09", "O 3.27 -3.14 -0.65", "O -0.64 -3.41 -0.98", "O 1.83 -1.62 -2.40", "O 3.11 -6.30 -1.12", "O -0.77 0.21 -0.55", "O 6.92 -1.24 -2.93", "O 6.69 -6.24 -0.59", "O 5.56 -4.71 -2.44", "O 5.61 0.99 -2.62", "Si 5.46 -0.56 -3.05", "H 6.67 -7.20 -0.54", "Si 3.22 -2.38 -2.11", "O 8.45 -0.09 -1.04", "O 8.13 -4.55 -2.02", "H 5.92 3.08 -0.71", "O 3.24 2.05 -2.76", "O 5.01 3.05 -1.04", "Si 8.42 -0.83 -2.48", "O 0.75 1.83 -2.01", "Si 6.88 -5.57 -2.05", "Si 0.67 -1.55 -3.53", "Si 4.79 2.38 -2.51"]}}, "orbital_levels_from_the_vacuum_eV": {"about": "A thin slab's edges differ from a thick crystal's, and may be those of either face. An empty level within 1.2 eV of the vacuum is left out.", "r²SCAN+rVV10": {"clean_slab_over_the_whole_zone": {"highest_filled": -8.31, "lowest_empty": -1.59}, "free_adsorbate": {"highest_filled": -4.71, "lowest_empty": -1.8}, "with_the_adsorbate_on_the_mesh": {"highest_filled": -4.68, "lowest_empty": -1.35, "shares_of_those_on_the_adsorbate": [0.98, 0.09]}}, "HSE06": {"clean_slab_over_the_whole_zone": {"highest_filled": -9.17, "lowest_empty": -1.4}, "free_adsorbate": {"highest_filled": -5.09, "lowest_empty": -1.45}, "with_the_adsorbate_on_the_mesh": {"highest_filled": -5.04, "shares_of_those_on_the_adsorbate": [0.98]}}}, "runs_below": "They are those on the slab with its adsorbate, and any that ran out of memory. The references' had like inputs, and are left out with their warnings. The first steps were stopped after six on purpose, which the DFT code can call a failure.", "run_times": ["relaxations with a learned potential, and not DFT (161 atoms): 66 s on one shared H100.", "search for poses with the learned potential PET-MAD-S 1.6.0 and D3, 2 runs (161 atoms): 2,777 to 2,971 s each on 16 vCPUs (AMD EPYC).", "r²SCAN+rVV10 first steps from several poses in the DFT code, 4 runs (161 atoms): 313 to 644 s each on 8 vCPUs (AMD EPYC, Intel Xeon).", "r²SCAN+rVV10 relaxation, 3 runs (161 atoms): 180 to 523 s each on 8 vCPUs (AMD EPYC).", "run in the DFT code that needed more memory, 3 runs: 197 to 279 s each on 8 vCPUs (AMD EPYC).", "r²SCAN+rVV10 single point, 3 runs (161 atoms): 158 to 192 s each on 16 vCPUs (AMD EPYC).", "rev-vdW-DF2 and RPBE single points (161 atoms): 67 s on 8 vCPUs (AMD EPYC).", "HSE06 single point (161 atoms): 14 s on one H200.", "ωB97M-V single point (161 atoms): 25 s on one H200."]}